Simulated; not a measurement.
{"formula": "ZrMn3", "space_group": "P1", "property": "relaxed structure and formation energy", "method": {"name": "r²SCAN", "program": "dft", "known_error": "On magnetic metals in our tests, it missed measured formation enthalpies by 0.08 eV per atom and volumes by 2% on average. Its competing phases and elements may have used any of our builds. Put on one zero, their energies agreed within 0.13 meV per atom in nine of ten, but about one magnetic run in fifty ended in another state."}, "notes": ["A learned potential took the relaxation's first steps, and DFT finished it. No distortion of lower symmetry was looked for, except any that an order of spins or orbitals brings, so the crystal may be unstable against one.", "The hull is built from a list of measured and predicted phases of these elements, in the same method. Most of those were relaxed by a learned potential and then loosely by DFT, which in a few left the potential's cell as it was.", "In our tests the cohesive energies of 22 transition metals missed by 0.4 eV per atom on average, and a compound carries its elements' errors in proportion.", "The states at the Fermi level are averaged over about 0.1 eV.", "A label such as Zr1 counts that element's sites, in the structure's order.", "The formation energy is relative to ω-Zr (lower in r²SCAN than its usual form) and antiferromagnetic δ-Mn (lower in r²SCAN than its usual form).", "A non-collinear magnetic order, of which none was calculated, may be lower.", "r²SCAN can give a metal moments that are too large, or that the real one lacks, and can choose the wrong order.", "r²SCAN's large moments on Mn made several metals' volumes over 5% too large in our tests."], "values": {"formation_energy_eV_per_atom": -0.081, "energy_above_hull_meV_per_atom": 47, "cohesive_energy_eV_per_atom": 3.93, "band_gap_eV": 0.0, "states_at_fermi_level_per_eV_per_atom": 0.79, "unenhanced_sommerfeld_coefficient_mJ_per_K2_per_mol_of_atoms": 1.87, "density_g_per_cm3": 6.63, "volume_Å3_per_atom": 16.03, "magnetic_order": "antiferromagnetic", "kind_of_order_is_decided_in_this_method": true, "net_moment_μB_per_formula_unit": 0.0, "dimensions_of_bonding": 3, "is_polar": true, "nearest_neighbours_Å": {"Mn–Mn": 2.46, "Zr–Mn": 2.9}, "neighbours": {"Zr1": "12 Mn at 2.96 to 3.08 Å and 4 Zr at 3.16 to 3.26 Å", "Zr2": "15 Mn at 2.92 to 3.21 Å and 1 Zr at 3.16 Å", "Zr3": "13 Mn at 2.90 to 3.14 Å and 3 Zr (1 at 3.17, 1 at 3.18 and 1 at 3.26 Å)", "Mn1, Mn6 and Mn7": "7 Mn at 2.46 to 2.97 Å and 5 Zr at 2.98 to 3.09 Å [icosahedron]", "Mn2 and Mn9": "8 Mn at 2.46 to 3.16 Å and 4 Zr at 2.90 to 3.06 Å [icosahedron]", "Mn3": "8 Mn (6 at 2.50 to 2.67 and 2 at 3.02 to 3.09 Å) and 4 Zr at 2.92 to 3.05 Å [icosahedron]", "Mn4": "6 Mn at 2.52 to 2.69 Å and 6 Zr at 2.96 to 3.14 Å [icosahedron]", "Mn5": "9 Mn (6 at 2.55 to 2.64 and 3 at 3.01 to 3.05 Å) and 3 Zr (1 at 2.95, 1 at 3.03 and 1 at 3.05 Å) [icosahedron]", "Mn8": "12 Mn at 2.88 to 3.16 Å and 4 Zr at 3.04 to 3.21 Å"}, "lowest_mixture_of_other_formulas": [{"formula": "ZrMn2", "space_group": "P6_3/mmc", "share_of_atoms": 0.75, "formation_energy_eV_per_atom": -0.171, "structure_is_from": "the Materials Project"}, {"formula": "Mn", "share_of_atoms": 0.25}], "energy_above_that_mixture_meV_per_atom": 47}, "structure": {"cell": {"a": 5.15, "b": 5.162, "c": 8.348, "alpha": 88.87, "beta": 89.97, "gamma": 60.14}, "sites": [["Zr", "1a", 0, 0, 0], ["Zr", "1a", 0.0169, 0.9814, 0.3792], ["Zr", "1a", 0.6584, 0.6847, 0.8592], ["Mn", "1a", 0.0053, 0.4875, 0.1821], ["Mn", "1a", 0.1571, 0.1829, 0.6818], ["Mn", "1a", 0.1802, 0.654, 0.6893], ["Mn", "1a", 0.3455, 0.3236, 0.9424], ["Mn", "1a", 0.3473, 0.3276, 0.4302], ["Mn", "1a", 0.5078, 0.9812, 0.1889], ["Mn", "1a", 0.5202, 0.4992, 0.1843], ["Mn", "1a", 0.6842, 0.663, 0.492], ["Mn", "1a", 0.694, 0.155, 0.6812]], "relaxed_in": "r²SCAN", "before_relaxation": {"source": "a calculated one from the Alexandria database", "space_group": "P3m1", "cell": {"a": 4.863, "c": 8.08}, "sites": [["Zr", "1a", 0, 0, 0], ["Zr", "1a", 0, 0, 0.3806], ["Zr", "1b", "1/3", "2/3", 0.5192], ["Mn", "1b", "1/3", "2/3", 0.8833], ["Mn", "1c", "2/3", "1/3", 0.444], ["Mn", "1c", "2/3", "1/3", 0.9432], ["Mn", "3d", 0.4941, 0.5059, 0.1912], ["Mn", "3d", 0.8371, 0.1629, 0.6991]]}}, "notes_on_the_results": {"notes": ["The crystal's relaxation began in space group P3m1 with 12 atoms in the primitive cell, and didn't keep that symmetry.", "Another structure of this formula, one from the Materials Project in space group P6_3/mmc, lies 47 meV per atom above the crystal."]}, "run_times": {"relaxation_and_ground_state": ["The learned potential PET-OMat, first guess at the structure, which DFT may not use (12 atoms): 9 s on 4 vCPUs (AMD EPYC).", "r²SCAN single point, 5 runs (12 atoms, spin-polarised): from 1.8 min (240 k-points, light settings) to 3.2 min (243 k-points, light settings) on 4 vCPUs (Intel Xeon), summing to 12 min.", "r²SCAN relaxation, 22 runs (spin-polarised): from 17 s (12 atoms, 240 k-points, 2 steps) to 3.5 min (12 atoms, 288 k-points, 8 steps) on 16 vCPUs, summing to 29 min.", "r²SCAN single point, 26 runs (12 atoms, spin-polarised, light settings): from 39 s to 1.9 min (both of those: 243 k-points) on 4 vCPUs (Intel Xeon), summing to 26 min.", "r²SCAN single point, 73 runs (spin-polarised): from 9 s (24 atoms, 144 k-points, light settings) to 2.9 min (24 atoms, 240 k-points) on 16 vCPUs, summing to 46 min.", "r²SCAN single point with band energies, 2 runs (24 atoms, 240 k-points, spin-polarised): 2.8 min (bands at 171 k-points) and 4.5 min (bands at 172 k-points) on 16 vCPUs.", "Together these used 24 vCPU-hours."]}}